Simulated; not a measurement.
{"formula": "Ba2PtSb2", "space_group": "C2/m", "property": "optical response and colour of a metal", "method": {"name": "r²SCAN+rVV10", "program": "dft", "known_error": "In our tests on 21 metals, its reflectance near 633 nm missed the measured one by 4 percentage points in the median, but by 19 to 28 in copper, TiN and AuAl₂, and in an earlier test by 38 in VN."}, "notes": ["The spectrum is that of independent particles, without local fields or spin–orbit coupling. The free electrons' damping isn't calculated, but taken as 0.1 eV. The transitions between bands are smeared by 0.1 eV, and their lifetimes, which would smooth peaks and dips, are left out.", "A reflectance is a flat surface's at normal incidence, and the colour is that of its mirror reflection in daylight. They and ε are means over polarisations. The film is free-standing and has that mean ε, and the sunlight is AM1.5G. The sphere is far smaller than the wavelength, and a value for a range is a mean over photon energy.", "The lowest plasmon is taken as the first energy at which ε₁ rises through zero with an ε₂ under 2, or under 5 if that zero is sharp. The strongest peak of energy loss can lie far higher. Over 8 eV ε₁ often grazes zero, so the plasmon can be many eV wide, and another zero could have counted. Its energy hasn't been tested against measurement."], "values": {"unscreened_plasma_energy_of_free_electrons_eV": 2.15, "least_unscreened_plasma_energy_over_polarisations_eV": 0.87, "polarisation_of_plasmon_and_onset": "in the direction in which the crystal conducts best", "lowest_plasmon_eV": 11.36, "interband_onset_eV": null, "reflectance_percent": {"450 nm": 38, "550 nm": 38, "633 nm": 39, "650 nm": 40}, "permittivity_at_633_nm": {"ε1": 4.5, "ε2": 12}, "interband_ε2": {"0.5 eV": 13, "0.75 eV": 11, "1 eV": 9.9, "1.25 eV": 12, "1.5 eV": 14, "2 eV": 11, "3 eV": 7.2, "5 eV": 6.8}, "colour_CIELAB": {"L*": 68, "a*": 1, "b*": 1, "C*": 1}, "sunlight_absorbed_by_an_opaque_piece_percent": 60, "daylight_through_a_10_nm_film_percent": 39, "width_of_hyperbolic_range_eV": 0.16, "absorption_of_a_small_sphere_in_water_um2_per_um3": {"400 to 700 nm": 17, "700 to 1350 nm": 6.3}, "mean_interband_ε2_from_800_to_2500_nm": 11}, "structure": {"cell": {"a": 12.683, "b": 4.495, "c": 12.39, "beta": 109.53}, "sites": [["Ba", "4i", 0.0775, 0, 0.3946], ["Ba", "4i", 0.3086, 0, 0.8622], ["Pt", "4i", 0.4267, 0, 0.1897], ["Sb", "4i", 0.0504, 0, 0.9094], ["Sb", "4i", 0.3414, 0, 0.3556]], "relaxed_in": "r²SCAN+rVV10", "starting_structure": "a calculated one from the Alexandria database"}, "ground_state": {"method": "r²SCAN+rVV10", "program": "dft", "energy_above_hull_meV_per_atom": 30, "magnetic_order": "none"}, "notes_on_the_results": {"notes": ["The free electrons' plasma energy is 2.15 eV (3.3 along b, 1.4 at 17° from a and 0.9 at 36° from c). The plasmon is given for light polarised in the direction in which the crystal conducts best. That polarisation's ε₁ first rises through zero at 1.23 eV, but with an ε₂ of 6.3 that is too damped to count as a plasmon. The lowest zero that is sharp, or has little loss, is the plasmon at 11.36 eV.", "Up to 8 eV, the mean ε₂ of the transitions between bands has a local peak of 14 at 1.6 eV. For light polarised in the direction in which the crystal conducts best, the ε₂ of the transitions between bands is already over 1 at 0.3 eV, the lowest energy that is looked at, so no onset is given. A clear window, in which it stays under 1 just above the plasmon, is looked for only where the plasmon lies under 5 eV.", "At 633 nm, by axis, ε is 2.4 + 16i at 4° from c, 4.3 + 10i along b and 6.7 + 8.4i nearly perpendicular to the bc plane. Depending on the polarisation, the reflectance runs from 33 to 47%, a contrast of 15 points by the unrounded values.", "The absorption of a small sphere of it in water has no strong, clear peak between 0.5 and 5 eV, but rises to 58 μm² per μm³ by 5 eV. The sphere's plasmon needs ε₁ near −3.5 and a small ε₂.", "From 0.44 eV to 0.60 eV the crystal is hyperbolic: ε₁ is negative for one polarisation and positive for another, and in both larger in size than ε₂. The loss matters least at 0.53 eV, where ε is −28 + 18i along b and 7.3 + 5.1i at 30° from a. Its lower end is set by the positive ε₁, and just beyond it ε is 5.6 + 5.8i perpendicular to the bc plane. Its upper end is set by the negative ε₁, and just beyond it ε is −16 + 17i along b."]}, "run_times": {"this_property": ["r²SCAN+rVV10 single point with independent-particle optics (10 atoms, 180 k-points, 188 bands, k·p interpolation between the k-points): 51 s on 16 vCPUs (AMD EPYC)."]}}